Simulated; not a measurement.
{"formula": "MnPdCu2", "space_group": "Pmmn", "property": "orbital make-up of the electronic states", "method": {"name": "r²SCAN, with Löwdin's projections of the states", "program": "our DFT code", "known_error": "In our tests on 61 crystals, our DFT code and VASP agreed within 0.05 eV on a centre and 1 point on a share nine times in ten, but another choice of orbitals often changes a share by 10 to 60% of itself, and typically moves a centre by 0.1 eV, or by 0.3 for an early metal's d and 0.7 for a metal's p."}, "notes": ["Our DFT code projects the states on free atoms' orbitals, made orthogonal by Löwdin's method, and our own script averages over energy, so counts and shares are approximate.", "A shell's centre is the mean energy of the middle 80% of its filled states, over all its element's atoms, and its marks are the means around their 10% and 90% points. Its count includes its share of the bonds, so a formally empty shell has one too.", "Energies are from the Fermi level, and states are counted down to −12 eV. A shell may have gaps between its marks, so its centre is a mean and needn't be a level. Weight in a distant band can pull a mark far out, and the centre too.", "Densities of states are of both spins, and are converged to about 5%, except beside narrow peaks and in dips. Those at the Fermi level are averaged over about 0.1 eV, so beside a steep edge they take in its tail.", "The remaining notes are on the crystal's structure and ground state.", "r²SCAN can give a metal moments that are too large, or that the real one lacks, and can choose the wrong order."], "caution": "Some of these results are doubtful; see the notes after them.", "structure": {"origin_choice": 2, "cell": {"a": 4.335, "b": 5.276, "c": 4.624}, "sites": [["Mn", "2a", 0.25, 0.25, 0.1649], ["Pd", "2b", 0.25, 0.75, 0.1693], ["Cu", "4e", 0.25, 0.5001, 0.6592]], "relaxed_in": "r²SCAN", "starting_structure": "a calculated one from the Open Quantum Materials Database"}, "values": {"filled_shells": {"Mn 3d": {"electrons_per_atom": 5.5, "centre_eV": -3.23, "lower_mark_eV": -5.0, "upper_mark_eV": -1.4}, "Pd 4d": {"electrons_per_atom": 9.5, "centre_eV": -3.4, "lower_mark_eV": -5.2, "upper_mark_eV": -1.5}, "Cu 3d": {"electrons_per_atom": 9.8, "centre_eV": -2.91, "lower_mark_eV": -4.4, "upper_mark_eV": -1.7}}, "states_at_the_fermi_level_per_eV_per_atom": 0.39, "mean_states_per_eV_per_atom_in_ranges_from_the_fermi_level": {"−1.5 to 0 eV": 0.5, "−0.3 to 0 eV": 0.37, "0 to 0.3 eV": 0.4, "0 to 1.5 eV": 0.39}, "shares_at_the_fermi_level_percent": {"Mn 3d": 22, "Cu 3d": 13, "Pd 4d": 12, "the rest": 53}, "states_at_the_fermi_level_per_eV_per_atom_of_its_element": {"Mn 3d": 0.34, "Pd 4d": 0.19, "Cu 3d": 0.1}}, "ground_state": {"method": "r²SCAN", "program": "our DFT code", "energy_above_hull_meV_per_atom": 79, "magnetic_order": "ferromagnetic"}, "notes_on_the_results": {"notes": ["Within 1.5 eV of the Fermi level the density of states, per eV and atom and averaged over about 0.1 eV, is highest (2.25) at the lower end of that range. Within 1.5 eV of the Fermi level it is lowest (0.28) at the upper end of that range.", "The rest of the states lies in shells that aren't named, such as most elements' outer s, or in no orbital, as between the atoms. At the Fermi level it is so large that the named shells are a poor description. Most metals' empty p shells aren't projected on, so their neighbours' counts and shares take in part of that weight."]}, "run_times": {"this_property": ["Our DFT code, r²SCAN single point with density of states (8 atoms, 448 k-points, 2,730-point k-mesh for the density of states, spin-polarised): 92 s on 16 vCPUs (Intel Xeon)."]}}